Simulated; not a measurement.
{"property": "core-level binding energies and their shifts (XPS)", "molecule": "Hf(OMe)4", "molecule_name": "tetramethoxohafnium", "structure_from": "One conformer of a single free molecule, which r²SCAN+rVV10 in our DFT code relaxed from the learned potential OrbMol's. Some such vapours are largely dimers, and some of these compounds may never have been made.", "series": ["Core levels of compounds of Hf, as free molecules, changing the ligands", "Core levels of the compounds M(OMe)4, as free molecules, changing the central atom M"], "definition": "A binding energy is the energy that takes one electron out of that atom's core shell, with the other electrons relaxed and the nuclei held, as in the main line of an X-ray photoelectron spectrum (XPS). It counts from the vacuum level. A shift is this line less the other, so that a positive one is a higher binding energy. Its initial-state part is the change in the depth of the shell's Kohn–Sham level without a hole, and its final-state part is the rest, which is negative where the hole is better screened. Satellites, multiplets and vibrations are left out.", "method": "Plane-wave PAW DFT in VASP 6.6.1, in r²SCAN, HSE06, RPBE and PBEsol, all on that one structure, with a cutoff of 450 eV, real-space projectors, Gaussian smearing of 0.05 eV and a cube 17 Å wide, with the Coulomb kernel cut off. The PAW files are Hf_sv_GW, C, O and H. Each energy is the difference of two self-consistent total energies, with and without the hole (ΔSCF). The hole is spherical and has no spin, and the rest of the core is frozen. The runs have no spin. The electron leaves the molecule. With a hole the bands' fillings are held, with few or no empty bands, so VASP's warnings of too few bands and of their order are expected. The energy is minimised until a step gains under 3 meV, or for at most 40 steps (twice, if those still gain over 30), in PBEsol from the ground state's orbitals, and then in each other functional from the last one's. That aims at the state which grows out of the ground state, though where the hole pulls an empty level down, electrons can drift into it. Charges are Bader's, from critic2, and count the hole's own. They're only a rough guide to a shift, since a hole makes its atom's basin swell, and the border between two atoms of one element moves easily.", "scale": "The calculation gives only differences, so each functional is made to match one measured line of each element, which no shift depends on: Hf 4f7/2 at 14.2 eV from the Fermi level in hafnium (as given by the X-Ray Data Booklet), with HSE06 made to match r²SCAN on HfCl4 gas instead; C 1s at 290.84 eV in CH4 gas (as given by Wang and Chong, 2025); O 1s at 539.9 eV in H2O gas (as given by Ozaki et al., 2016). ", "known_errors": "Our lab check was on free molecules. r²SCAN missed 90 measured shifts between two gases or two atoms of one by 0.14 eV on average, or 7% of their mean size (HSE06 by 0.16 eV, RPBE by 0.21 eV and PBEsol by 0.17 eV), and by 0.8 at most, and had the right sign in 86 of the 86 of 0.2 eV or more. That met our own marks. It didn't cover all of this molecule's elements. A transition metal's own line in a compound is less sure: r²SCAN missed 6 measured shifts of Ti, Cr, Fe and Co between gases by 0.45 eV on average, or 18% (HSE06 by 0.30 eV). The scale of Hf is set in a metallic crystal, and carries over to other materials less well. On such scales r²SCAN's binding energies of gases were off from measurements by -0.1 to +0.1 eV for Sn, -1.2 to -0.3 eV for Ti, -1.1 to -0.3 eV for Cr, +0.3 to +0.4 eV for Fe and +0.2 to +0.9 eV for Co (at most 0.3%), and no other element was tested. A distance between such a line and another element's has that error too, and shifts between like compounds should be surer. On the molecules by which we chose the PAW files, r²SCAN's shifts differed on average from those of all-electron PySCF, whose whole core relaxes, by 0.04 eV for Hf (2%; 3 molecules; 0.25 eV in the final-state part alone), 0.05 eV for C (1%; 10 molecules; 0.03 eV in the final-state part alone) and 0.03 eV for O (2%; 8 molecules; 0.05 eV in the final-state part alone). A line also depends on its structure: bonds 0.02 Å shorter moved one molecule's Hf 4f by 0.22 eV.", "lines": [{"line": "Hf 4f7/2", "atom": "Hf1", "which_is": "Hf bonded to 4 O", "atoms_like_it_with_itself": 1, "bond_lengths_ang": {"O": [1.92, 1.92, 1.92, 1.92]}, "binding_energy_eV": {"r²SCAN": 21.53, "HSE06": 21.55, "RPBE": 21.25, "PBEsol": 21.2}, "shifts": [{"from": "free HfCl4's Hf bonded to 4 Cl", "eV": {"r²SCAN": -2.74, "HSE06": -2.72, "RPBE": -2.67, "PBEsol": -2.69}, "initial-state_part_in_r²SCAN_eV": -3.01, "final-state_part_in_r²SCAN_eV": 0.27}], "in_r²SCAN": {"bader_charge_without_and_with_the_hole_e": [2.57, 2.72]}}, {"line": "C 1s", "atom": "C2", "which_is": "C bonded to 3 H and O", "atoms_like_it_with_itself": 4, "bond_lengths_ang": {"H": [1.09, 1.09, 1.09], "O": [1.39]}, "binding_energy_eV": {"r²SCAN": 291.98, "HSE06": 292.01, "RPBE": 291.87, "PBEsol": 291.94}, "shifts": [{"from": "free CH4's C bonded to 4 H", "eV": {"r²SCAN": 1.14, "HSE06": 1.17, "RPBE": 1.03, "PBEsol": 1.1}, "initial-state_part_in_r²SCAN_eV": 1.62, "final-state_part_in_r²SCAN_eV": -0.48}], "in_r²SCAN": {"bader_charge_without_and_with_the_hole_e": [0.6, -0.5]}}, {"line": "O 1s", "atom": "O3", "which_is": "O bonded to C and Hf", "atoms_like_it_with_itself": 4, "bond_lengths_ang": {"C": [1.39], "Hf": [1.92]}, "binding_energy_eV": {"r²SCAN": 536.89, "HSE06": 536.87, "RPBE": 536.77, "PBEsol": 537.01}, "shifts": [{"from": "free H2O's O bonded to 2 H", "eV": {"r²SCAN": -3.01, "HSE06": -3.03, "RPBE": -3.13, "PBEsol": -2.89}, "initial-state_part_in_r²SCAN_eV": -0.75, "final-state_part_in_r²SCAN_eV": -2.26}], "in_r²SCAN": {"bader_charge_without_and_with_the_hole_e": [-1.25, -0.7]}}], "agreement_of_the_functionals": {"shifts_whose_sign_they_agree_on": 3, "shifts_whose_sign_they_disagree_on": 0, "their_mean_span": "0.15 eV, or 6% of the shifts' mean size"}, "structure": {"about": "In Å. The atoms with lines are numbered.", "atoms": ["Hf1 0.00 0.00 0.00", "C2 3.02 -1.28 0.40", "O3 1.75 -0.75 0.23", "C -1.74 -0.37 2.79", "O -1.00 -0.22 1.62", "H -2.66 -0.94 2.60", "H -1.15 -0.92 3.54", "H -2.01 0.60 3.21", "C -1.54 -1.56 -2.48", "O -0.90 -0.90 -1.43", "H -1.79 -0.86 -3.28", "H -0.90 -2.35 -2.89", "H -2.47 -2.02 -2.13", "H 3.79 -0.51 0.24", "H 3.20 -2.10 -0.30", "H 3.14 -1.67 1.42", "C 0.26 3.22 -0.72", "O 0.15 1.87 -0.41", "H 1.31 3.52 -0.76", "H -0.20 3.44 -1.68", "H -0.24 3.83 0.05"]}, "run_times": ["the ground state of a molecule in VASP, in PBEsol and then RPBE and then r²SCAN and then HSE06 (21 atoms): 309 s on 16 vCPUs (AMD EPYC).", "a core hole of a molecule in VASP, in PBEsol and then RPBE and then r²SCAN and then HSE06, 3 runs (21 atoms): 238 to 296 s each on 16 vCPUs (AMD EPYC, Intel Xeon)."]}